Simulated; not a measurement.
{"formula": "Sc5Zr5Sn6", "space_group": "Amm2", "property": "orbital make-up of the electronic states", "method": {"name": "r²SCAN, with Löwdin's projections of the states", "program": "our DFT code", "known_error": "In our tests on 61 crystals, our DFT code and VASP agreed within 0.05 eV on a centre and 1 point on a share nine times in ten, but another choice of orbitals often changes a share by 10 to 60% of itself, and typically moves a centre by 0.1 eV, or by 0.3 for an early metal's d and 0.7 for a metal's p."}, "notes": ["Our DFT code projects the states on free atoms' orbitals, made orthogonal by Löwdin's method, and our own script averages over energy, so counts and shares are approximate.", "A shell's centre is the mean energy of the middle 80% of its filled states, over all its element's atoms, and its marks are the means around their 10% and 90% points. Its count includes its share of the bonds, so a formally empty shell has one too.", "Energies are from the Fermi level, and states are counted down to −17 eV. A shell may have gaps between its marks, so its centre is a mean and needn't be a level. Weight in a distant band can pull a mark far out, and the centre too.", "Densities of states are of both spins, and are converged to about 5%, except beside narrow peaks and in dips. Those at the Fermi level are averaged over about 0.1 eV, so beside a steep edge they take in its tail.", "The rest of the states lies in shells that aren't named, such as most elements' outer s, or in no orbital, as between the atoms. Most metals' empty p shells aren't projected on, so their neighbours' counts and shares take in part of that weight.", "The d shell of Sc is wide enough to take in part of the neighbours' states, so its weight in the filled states and at the Fermi level can be too high.", "These states are calculated without spin–orbit coupling, which would split Sn 5p."], "structure": {"cell": {"a": 5.9, "b": 14.579, "c": 8.463}, "sites": [["Sc", "2a", 0, 0, 0], ["Sc", "8f", 0.2507, 0.1675, 0.2583], ["Zr", "2b", 0.5, 0, 0.5155], ["Zr", "4d", 0, 0.1206, 0.6345], ["Zr", "4e", 0.5, 0.1205, 0.8763], ["Sn", "2a", 0, 0, 0.3617], ["Sn", "2b", 0.5, 0, 0.1496], ["Sn", "4d", 0, 0.1952, 0.9545], ["Sn", "4e", 0.5, 0.1968, 0.5603]], "relaxed_in": "r²SCAN", "starting_structure": "a calculated one from the Alexandria database"}, "values": {"filled_shells": {"Sc 3d": {"electrons_per_atom": 1.9, "centre_eV": -1.68, "lower_mark_eV": -5.1, "upper_mark_eV": -0.3}, "Zr 4d": {"electrons_per_atom": 3.1, "centre_eV": -1.6, "lower_mark_eV": -4.6, "upper_mark_eV": -0.4}, "Sn 5s": {"electrons_per_atom": 1.4, "centre_eV": -7.93, "lower_mark_eV": -9.0, "upper_mark_eV": -5.4}, "Sn 5p": {"electrons_per_atom": 3.2, "centre_eV": -2.65, "lower_mark_eV": -4.6, "upper_mark_eV": -1.3}}, "states_at_the_fermi_level_per_eV_per_atom": 0.46, "mean_states_per_eV_per_atom_in_ranges_from_the_fermi_level": {"−1.5 to 0 eV": 0.74, "−0.3 to 0 eV": 0.45, "0 to 0.3 eV": 0.71, "0 to 1.5 eV": 0.84}, "shares_at_the_fermi_level_percent": {"Sc 3d": 49, "Zr 4d": 41, "Sn 5p": 4, "the rest": 5}, "states_at_the_fermi_level_per_eV_per_atom_of_its_element": {"Sc 3d": 0.72, "Zr 4d": 0.6, "Sn 5s": 0.003, "Sn 5p": 0.053}}, "ground_state": {"method": "r²SCAN", "program": "our DFT code", "energy_above_hull_meV_per_atom": 20, "magnetic_order": "none"}, "notes_on_the_results": {"notes": ["Within 1.5 eV of the Fermi level the density of states, per eV and atom and averaged over about 0.1 eV, is highest (1.44) at −1.40 eV. It stays above half of that from −1.73 to −1.12 eV, which reaches beyond those 1.5 eV. Within 1.5 eV of the Fermi level it is lowest (0.42) at +1.20 eV."]}, "run_times": {"this_property": ["Our DFT code, r²SCAN single point with density of states (16 atoms, 150 k-points, 891-point k-mesh for the density of states): 1.7 min on 16 vCPUs (AMD EPYC)."]}}